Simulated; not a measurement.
{"formula": "ZnSiAsP", "space_group": "Cc", "property": "band gap under pressure", "method": {"name": "r²SCAN, from cells of slightly less and more volume with the shape and atoms relaxed, at 0 K", "program": "dft", "known_error": "In our tests of r²SCAN on nine mostly stiff crystals without moments, the gap's dE/d ln V was on average 1.0 eV from the measured one and its dE/dP 7 meV per GPa, though a soft crystal's error per GPa can be many times that."}, "notes": ["The remaining notes are on the crystal's structure and ground state.", "The gap in r²SCAN is typically 20 to 30% too narrow, by our tests."], "values": {"gap_slope_with_pressure_meV_per_GPa": -25.6, "gap_slope_with_log_volume_eV": 2.18, "least_direct_gap_slope_with_log_volume_eV": 2.18, "hydrostatic_bulk_modulus_GPa": 85.1}, "structure": {"cell": {"a": 7.771, "b": 7.766, "c": 6.576, "beta": 125.75}, "sites": [["Zn", "4a", 0, 0.1338, 0], ["Si", "4a", 0.0137, 0.3803, 0.4998], ["As", "4a", 0.1403, 0.1307, 0.7499], ["P", "4a", 0.1256, 0.3842, 0.2502]], "relaxed_in": "r²SCAN", "starting_structure": "a calculated one from the Open Quantum Materials Database"}, "ground_state": {"method": "r²SCAN", "program": "dft", "energy_above_hull_meV_per_atom": 4, "band_gap_eV": 1.42, "magnetic_order": "none"}, "notes_on_the_results": {"notes": ["With 2% less and more volume (steps of 0.02 in ln V), and the shape and atoms relaxed, the pressure changes by +1.78 and −1.63 GPa, which is a bulk modulus of 85.1 GPa. Each 1% of volume changes a by 0.34%, b by 0.34% and c by 0.33%, and the angles too.", "The r²SCAN gap changes by −44 meV when squeezed and by +43 meV when stretched, so dE/d ln V is 2.18 eV and dE/dP is −25.6 meV per GPa.", "The gap stays direct, so the least direct gap has nearly the same slope."]}, "run_times": {"this_property": ["r²SCAN relaxation in a fixed cell, 9 runs (8 atoms, 245 k-points): from 9 s (1 step) to 23 s (4 steps) on 16 vCPUs (AMD EPYC), summing to 2.1 min.", "r²SCAN single point with band energies, 3 runs (8 atoms, 60 k-points): from 14 s (bands at 44 k-points) to 18 s (bands at 67 k-points) on 4 vCPUs (AMD EPYC), summing to 49 s.", "Together these used 37 vCPU-minutes."]}}